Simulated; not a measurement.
{"formula": "TlAuPSe2S", "space_group": "C2/m", "property": "Mössbauer parameters", "of": {"nucleus": "197Au"}, "method": {"name": "r²SCAN+rVV10", "program": "dft", "known_error": "Those of linear gold(I) were 11 to 38% too small, and those of square-planar gold(III) up to 1.9 mm/s off, most of all where the measured one is near zero."}, "notes": ["Spin–orbit coupling is left out, which can move the gradients at and beside Tl and Au. In our tests it moved some heavy elements' by next to nothing, and Bi's in Bi₂Se₃ by over half.", "The remaining notes are on the crystal's structure and ground state.", "The gap in r²SCAN+rVV10 is typically 20 to 30% too narrow, by our tests."], "structure": {"cell": {"a": 12.059, "b": 7.128, "c": 8.331, "beta": 121.92}, "sites": [["Tl", "4i", 0.2181, 0, 0.7811], ["Au", "4g", 0, 0.2623, 0], ["P", "4i", 0.4645, 0, 0.3448], ["Se", "8j", 0.0614, 0.2421, 0.3275], ["S", "4i", 0.2704, 0, 0.1909]], "relaxed_in": "r²SCAN+rVV10", "starting_structure": "a calculated one from the Open Quantum Materials Database"}, "values": {"sites": {"Au": {"isomer_shift_mm_per_s": null, "quadrupole_splitting_mm_per_s": -4.89, "Vzz_1e21_V_per_m2": -45.9, "asymmetry": 0.16, "Vzz_axis": "towards a neighbouring Se"}}}, "ground_state": {"method": "r²SCAN+rVV10", "program": "dft", "energy_above_hull_meV_per_atom": 3, "magnetic_order": "none"}, "notes_on_the_results": {"notes": ["The parameters are for atoms at rest. Velocities are for the γ ray of 77.3 keV. The splitting has the sign of eQVzz, for the ground level's tabulated quadrupole moment Q of +547 mb (Stone, IAEA, INDC(NDS)-0833, 2021).", "At Au the isomer shift comes out as +2.19 mm/s.", "By Löwdin's projections in the DFT code, Au's d orbitals hold 9.69 electrons, and dxy + dx²−y² − (dxz + dyz)/2 − dz² is +0.20, with z along the axis of Vzz. These counts move charge from anions to cations, so they compare only between sites with like neighbours, and to about 0.03 electron. A positive imbalance makes Vzz more positive, but uneven p orbitals, which aren't counted, often outweigh it.", "The isomer shift is against a source in Pt, from the density at the nucleus by a straight line that is fitted to the measured shifts of 12 sites. It misses those by nearly a fifth of their range, so the shift isn't given as a value."]}, "run_times": {"this_property": ["r²SCAN+rVV10 single point with electric field gradients (12 atoms, 120 k-points): 40 s on 4 vCPUs (Intel Xeon).", "r²SCAN+rVV10 single point (12 atoms, 120 k-points): 14 s on 16 vCPUs (Intel Xeon).", "Together these used 6.4 vCPU-minutes."]}}